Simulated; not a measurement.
{"material": "amorphous SiO₂/largely crystalline HfO₂ with an oxide layer of 75% P and 25% Ge", "family": "dipole layers between amorphous silica and largely crystalline hafnia", "design": {"dopant": "P", "codopant": "Ge", "share": 25}, "added_cations_1e14_per_cm2": {"Ge": 1.81, "P": 5.44}, "method": "Learned potentials made this structure. NEP89 quenched the two films, and PET-MAD relaxed them, and then, with every mass set to 25 u, melted the middle of the stack at 5000 K, held it at 3200 K for 4.5 ps, cooled it to 1400 K in 9 ps and then to 100 K, and relaxed it. r²SCAN at 500 eV (PAW, Γ point, dipole correction) then relaxed it for up to 12 steps, towards 0.12 eV/Å. Atoms tagged 0 stayed where the potentials put them, and those tagged 2 moved as one body. The undoped stacks' and crystalline oxides' values were calculated beforehand in the DFT code, with the same PAW files. A threshold shift is the vacuum step of a blank, which is the same stack with a layer of HfO₂, less this stack's. In trials with P alone, no chain of bonds joined the silica to the hafnia in 3 of 16 cells. The shift of such a cell is that of two separate faces with the oxide between them, and not of a bonded gate stack.", "check_against_measurements": "This method missed its check: for six elements, differences between mean shifts were 0.32 V off, where 0.25 was allowed and predicting no change gives 0.44. That supports a large change's direction, and not its size. The other quantities are unchecked. No measured shift was compared for Ge. No measured shift was compared for P.", "limits": "There is no silicon channel, gate metal or fixed charge, and the layer was put at the interface by hand. The potentials have no explicit long-range electrostatics. PET-MAD's energies favour large dipoles more than r²SCAN's do, so it probably exaggerates differences between layers. The slab's free faces can set its gap. The melt's height is fixed by an assumed volume for each oxide, which the added thickness mostly repeats.", "note": "This is one small glass. Its step scatters from glass to glass by 0.6 to 1.2 V, depending on the layer, so only the mean of many is a prediction. A state's shares are as the DFT code divides it among the atoms, and another division would give other shares.", "zero_of_the_shifts": "The blank only adds HfO₂ to HfO₂, which should shift nothing, yet its vacuum step lies 0.26 ± 0.05 V from that of the stack with no layer, for an unknown cause. So the zero of these shifts is unsure by about that much, and those from the blank were mostly more negative than the measured ones. This layer's mean shift is negative from the blank and positive from the stack with no layer, so the calculation doesn't show which way it moves a threshold.", "threshold_shift_of_all_cells_V": {"mean": -0.185, "standard_error": 0.107, "cells": 119, "mean_from_the_stack_with_no_layer": 0.08}, "r2SCAN": {"vacuum_step_hafnia_less_silica_eV": -2.362, "slab_gap_eV": 3.861, "highest_filled_state_shares": {"Si": 0.04, "O": 0.96, "Hf": 0.0, "P": 0.0, "Ge": 0.0}, "lowest_empty_state_shares": {"Si": 0.0, "O": 0.39, "Hf": 0.61, "P": 0.0, "Ge": 0.0}, "threshold_shift_V": 0.387, "largest_force_left_eV_per_angstrom": 0.729, "dopants": {"Ge": {"effective_coordination_number": 4.75, "oxygen_bond_angstrom": 1.842, "share_of_its_oxygens_on_Si": 0.4, "share_of_its_oxygens_on_Hf": 0.1}, "P": {"effective_coordination_number": 3.9, "oxygen_bond_angstrom": 1.542, "share_of_its_oxygens_on_Si": 0.05, "share_of_its_oxygens_on_Hf": 0.55}}, "Si_O_Si_bridges": 45, "oxygens_on_one_Si": 6, "O_O_bonds": 0}, "structure_from_the_learned_potentials": {"cell_angstrom": [10.5, 10.5, 30.0], "elements": "Si Si O O O Si O Si Si O O Si O O Si O O O O O O Si O O Si Si Si Si O O O Si O O O O Si O Si O O O O O Si O O O Si O O Si O Si O O Si O O O Si O Si O O O O O Si O Si O O O O Hf O Hf O Hf O O Hf O Hf Hf O O Hf O O O Hf O Hf O Hf O O O Hf O Hf O Hf Hf O Hf O O O O O O O O O O O O Hf O O O O Hf Hf O O Hf O O O Hf Hf Hf O Hf O O Hf O O O O O P P O O O Ge P O O O O O O Ge O O O P O P O P O O O", "tags": "011011000100011110110110101111011001110111111100100100111010000011000100212111112222122221121212211111221112212111212121221212121222212221112211111111111111111111111111111", "positions_angstrom": [[5.265, 9.789, 6.132], [7.401, 5.873, 9.112], [1.721, 8.327, 14.281], [4.364, 3.748, 6.537], [8.461, 5.244, 10.146], [1.893, 4.298, 14.537], [2.082, 4.79, 7.187], [4.171, 7.804, 8.145], [0.012, 1.104, 6.859], [3.337, 1.485, 12.804], [4.382, 6.175, 7.864], [0.307, 8.926, 5.867], [2.952, 1.602, 7.342], [8.839, 1.543, 12.704], [9.333, 8.818, 11.094], [4.96, 4.553, 12.305], [6.965, 6.304, 12.272], [5.263, 8.869, 7.509], [8.307, 2.777, 8.722], [9.677, 10.393, 10.948], [6.665, 4.502, 8.657], [3.66, 7.858, 11.186], [1.76, 2.934, 9.03], [0.81, 10.486, 5.97], [10.231, 0.857, 12.139], [8.231, 9.89, 6.104], [1.193, 8.895, 12.845], [6.595, 7.574, 11.386], [2.476, 5.181, 13.327], [0.908, 1.829, 11.634], [0.596, 0.721, 8.357], [6.374, 5.001, 12.971], [9.417, 3.189, 11.011], [3.448, 6.298, 5.496], [4.139, 8.991, 5.206], [7.782, 8.653, 11.574], [2.499, 1.972, 11.453], [6.848, 2.526, 10.756], [2.056, 1.378, 8.675], [2.524, 8.759, 11.904], [9.437, 8.143, 9.651], [8.743, 1.763, 17.913], [6.498, 7.025, 9.827], [5.975, 5.454, 14.463], [9.199, 3.898, 9.591], [2.858, 3.554, 11.275], [1.498, 8.148, 5.076], [10.365, 4.466, 8.663], [8.097, 2.748, 11.863], [6.758, 9.815, 5.445], [2.825, 8.132, 7.287], [6.711, 2.946, 9.162], [8.307, 6.558, 7.956], [2.994, 7.885, 5.679], [3.812, 8.241, 9.631], [2.811, 1.017, 10.105], [3.405, 4.878, 12.011], [8.932, 0.849, 6.496], [0.559, 10.369, 13.154], [9.318, 9.075, 5.178], [3.603, 5.219, 6.757], [0.397, 2.699, 6.748], [4.455, 2.186, 7.143], [5.073, 0.924, 6.306], [3.305, 6.268, 11.194], [10.472, 8.163, 12.053], [5.297, 2.321, 8.542], [10.45, 8.149, 7.285], [1.056, 3.74, 7.857], [5.138, 8.146, 11.819], [9.045, 8.014, 8.115], [8.076, 9.159, 7.537], [2.072, 5.585, 24.864], [6.558, 1.211, 19.011], [9.068, 5.585, 24.861], [9.201, 8.304, 19.303], [8.86, 6.902, 20.692], [3.923, 5.936, 20.725], [1.398, 2.803, 14.218], [7.187, 0.383, 20.885], [9.061, 2.775, 24.92], [2.067, 0.334, 24.87], [0.319, 1.626, 24.498], [0.323, 0.373, 22.915], [9.29, 3.288, 19.492], [9.075, 9.464, 23.401], [9.073, 0.336, 24.872], [0.318, 3.099, 23.112], [3.82, 6.874, 24.496], [7.262, 3.951, 19.608], [3.162, 6.848, 18.76], [5.57, 8.024, 24.924], [7.235, 5.605, 20.838], [5.566, 0.334, 24.857], [2.145, 3.478, 19.267], [7.328, 0.367, 22.914], [2.071, 4.212, 23.393], [9.186, 4.438, 21.26], [2.143, 4.51, 21.129], [8.808, 1.638, 20.712], [5.426, 3.037, 19.691], [5.642, 9.644, 21.297], [9.066, 4.21, 23.395], [7.306, 5.621, 22.914], [0.393, 5.919, 20.783], [3.972, 0.33, 20.796], [3.77, 9.563, 19.356], [5.563, 4.214, 23.397], [2.072, 2.776, 24.921], [0.395, 7.292, 19.23], [2.07, 8.027, 24.922], [6.751, 0.777, 16.601], [0.65, 2.203, 19.968], [3.506, 2.002, 19.756], [7.325, 8.345, 23.112], [3.385, 3.678, 15.208], [5.565, 5.582, 24.875], [8.932, 9.597, 21.144], [3.808, 0.365, 22.909], [0.382, 4.583, 19.335], [5.571, 9.456, 23.393], [5.563, 2.775, 24.921], [2.006, 10.007, 21.199], [3.821, 8.341, 23.104], [0.254, 9.744, 19.279], [3.815, 1.625, 24.49], [5.263, 4.646, 16.013], [3.817, 3.089, 23.096], [5.71, 6.782, 20.444], [7.319, 6.874, 24.498], [0.323, 8.345, 23.102], [0.325, 5.622, 22.909], [7.313, 3.095, 23.102], [0.083, 0.517, 20.802], [0.323, 6.878, 24.492], [2.072, 9.462, 23.395], [3.824, 5.618, 22.913], [2.066, 8.619, 19.494], [5.48, 4.408, 21.338], [2.198, 7.165, 21.019], [7.316, 1.628, 24.492], [9.075, 8.024, 24.924], [4.044, 4.469, 19.304], [8.658, 5.579, 15.69], [7.966, 9.866, 18.404], [1.708, 7.032, 16.792], [5.703, 1.907, 16.14], [1.499, 0.316, 16.661], [9.675, 6.023, 13.446], [5.63, 1.698, 21.185], [4.6, 1.205, 15.366], [1.047, 8.434, 15.884], [7.612, 0.784, 17.95], [0.685, 5.149, 15.278], [6.716, 5.336, 17.21], [2.253, 4.74, 17.582], [2.167, 9.458, 17.195], [0.165, 10.056, 16.208], [1.485, 1.515, 17.532], [2.994, 1.906, 14.491], [5.192, 2.73, 17.37], [7.459, 3.81, 12.889], [8.438, 6.954, 17.893], [2.788, 6.16, 17.421], [10.068, 7.468, 15.58], [9.942, 6.079, 14.868], [8.992, 4.449, 17.785], [8.224, 5.597, 17.211], [6.376, 2.959, 15.297], [2.221, 0.547, 15.31], [4.006, 6.141, 16.504]]}, "structure_after_r2SCAN": {"cell_angstrom": [10.5, 10.5, 30.0], "elements": "Si Si O O O Si O Si Si O O Si O O Si O O O O O O Si O O Si Si Si Si O O O Si O O O O Si O Si O O O O O Si O O O Si O O Si O Si O O Si O O O Si O Si O O O O O Si O Si O O O O Hf O Hf O Hf O O Hf O Hf Hf O O Hf O O O Hf O Hf O Hf O O O Hf O Hf O Hf Hf O Hf O O O O O O O O O O O O Hf O O O O Hf Hf O O Hf O O O Hf Hf Hf O Hf O O Hf O O O O O P P O O O Ge P O O O O O O Ge O O O P O P O P O O O", "tags": "011011000100011110110110101111011001110111111100100100111010000011000100212111112222122221121212211111221112212111212121221212121222212221112211111111111111111111111111111", "positions_angstrom": [[5.265, 9.789, 6.132], [7.436, 5.843, 9.123], [1.544, 7.931, 14.356], [4.364, 3.748, 6.537], [8.48, 5.195, 10.167], [1.981, 3.954, 14.434], [2.082, 4.79, 7.187], [4.171, 7.804, 8.145], [0.012, 1.104, 6.859], [3.276, 1.061, 12.781], [4.382, 6.175, 7.864], [0.307, 8.926, 5.867], [2.952, 1.602, 7.342], [8.869, 1.386, 12.664], [9.25, 8.58, 11.156], [5.033, 4.384, 12.07], [6.931, 6.142, 12.491], [5.263, 8.869, 7.509], [8.323, 2.777, 8.697], [9.598, 10.142, 10.989], [6.665, 4.502, 8.657], [3.589, 7.608, 11.188], [1.767, 2.932, 9.039], [0.81, 10.486, 5.97], [10.214, 0.59, 12.141], [8.231, 9.89, 6.104], [1.084, 8.553, 12.909], [6.54, 7.352, 11.51], [2.715, 4.936, 13.397], [0.888, 1.501, 11.543], [0.596, 0.721, 8.357], [6.336, 4.738, 12.966], [9.456, 3.119, 11.009], [3.448, 6.298, 5.496], [4.139, 8.991, 5.206], [7.717, 8.442, 11.688], [2.482, 1.69, 11.455], [6.897, 2.443, 10.715], [2.056, 1.378, 8.675], [2.429, 8.428, 11.975], [9.376, 8.017, 9.671], [8.254, 0.835, 18.134], [6.49, 6.883, 9.937], [5.751, 4.888, 14.474], [9.223, 3.858, 9.6], [2.851, 3.271, 11.374], [1.498, 8.148, 5.076], [10.365, 4.466, 8.663], [8.145, 2.603, 11.831], [6.758, 9.815, 5.445], [2.825, 8.132, 7.287], [6.727, 2.936, 9.14], [8.307, 6.558, 7.956], [2.994, 7.885, 5.679], [3.792, 8.121, 9.67], [2.84, 0.901, 10.038], [3.446, 4.648, 11.95], [8.932, 0.849, 6.496], [0.498, 10.063, 13.153], [9.318, 9.075, 5.178], [3.603, 5.219, 6.757], [0.397, 2.699, 6.748], [4.455, 2.186, 7.143], [5.073, 0.924, 6.306], [3.22, 6.014, 11.12], [10.35, 7.851, 12.112], [5.297, 2.321, 8.542], [10.45, 8.149, 7.285], [1.056, 3.74, 7.857], [5.041, 7.846, 11.896], [9.045, 8.014, 8.115], [8.076, 9.159, 7.537], [1.631, 4.472, 25.128], [6.096, 0.129, 19.221], [8.627, 4.472, 25.124], [8.84, 7.275, 19.512], [8.268, 5.835, 20.771], [3.467, 4.768, 21.022], [1.388, 2.569, 13.912], [6.749, -0.687, 21.125], [8.62, 1.662, 25.184], [1.626, -0.779, 25.134], [-0.122, 0.513, 24.762], [-0.118, -0.74, 23.178], [8.838, 2.233, 19.691], [8.633, 8.35, 23.664], [8.632, -0.777, 25.136], [-0.123, 1.986, 23.376], [3.379, 5.761, 24.76], [6.813, 2.923, 19.79], [2.879, 5.8, 19.168], [5.128, 6.911, 25.187], [6.772, 4.525, 21.089], [5.124, -0.779, 25.12], [1.72, 2.341, 19.295], [6.887, -0.746, 23.178], [1.63, 3.099, 23.657], [8.761, 3.362, 21.497], [1.674, 3.412, 21.435], [8.376, 0.563, 20.918], [4.97, 1.953, 19.913], [5.205, 8.563, 21.543], [8.624, 3.097, 23.658], [6.865, 4.508, 23.178], [0.014, 4.721, 21.064], [3.53, -0.756, 21.043], [3.249, 8.531, 19.57], [5.122, 3.101, 23.661], [1.631, 1.663, 25.185], [-0.009, 6.171, 19.633], [1.629, 6.914, 25.186], [6.309, -0.07, 16.769], [0.224, 1.077, 20.134], [3.079, 0.923, 20.03], [6.883, 7.232, 23.375], [3.295, 3.146, 15.22], [5.124, 4.469, 25.139], [8.529, 8.528, 21.37], [3.367, -0.748, 23.173], [0.003, 3.435, 19.565], [5.13, 8.343, 23.657], [5.121, 1.662, 25.185], [1.573, 8.886, 21.508], [3.38, 7.228, 23.367], [-0.076, 8.654, 19.497], [3.374, 0.512, 24.754], [5.121, 4.043, 16.027], [3.376, 1.976, 23.36], [5.227, 5.674, 20.791], [6.878, 5.761, 24.762], [-0.118, 7.232, 23.365], [-0.117, 4.509, 23.173], [6.871, 1.982, 23.366], [-0.33, -0.564, 21.03], [-0.118, 5.765, 24.756], [1.63, 8.349, 23.659], [3.383, 4.505, 23.176], [1.656, 7.443, 19.888], [5.023, 3.268, 21.589], [1.783, 6.042, 21.395], [6.874, 0.515, 24.756], [8.634, 6.911, 25.188], [3.541, 3.349, 19.538], [8.884, 4.734, 15.866], [7.6, 8.89, 18.503], [1.633, 6.625, 17.353], [5.319, 1.148, 16.35], [1.391, -0.203, 16.681], [9.698, 5.491, 13.601], [5.219, 0.608, 21.419], [4.23, 0.569, 15.45], [1.056, 7.891, 16.05], [7.158, -0.196, 18.133], [0.91, 4.805, 15.336], [6.657, 4.654, 17.112], [1.783, 4.023, 17.784], [2.358, 9.061, 16.856], [0.064, 9.442, 16.505], [1.409, 0.893, 17.726], [2.811, 1.466, 14.434], [4.807, 1.848, 17.623], [7.451, 3.576, 12.923], [8.396, 6.133, 17.906], [2.486, 5.358, 17.732], [10.08, 6.87, 15.782], [10.009, 5.52, 15.015], [8.667, 3.564, 18.015], [8.174, 4.762, 17.281], [6.076, 2.234, 15.592], [1.661, 0.432, 15.289], [3.724, 5.302, 16.83]]}, "run_times": ["melt and quench of 2 cells with the learned potential PET-MAD, 64 runs (171 atoms): 2,592 to 8,457 s each on 4 vCPUs (AMD EPYC, Intel Xeon).", "r²SCAN relaxation, 127 runs (171 atoms): 116 to 1,870 s each on 16 vCPUs (AMD EPYC, Intel Xeon).", "HSE06 single point, 4 runs (171 atoms): 499 to 594 s each on 16 vCPUs (AMD EPYC)."]}